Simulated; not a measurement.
{"formula": "SrLaAuTe3", "space_group": "Pnma", "property": "refractive index and optical absorption", "method": {"name": "r²SCAN+rVV10 by independent particles, moved to HSE06's gap, without excitons, local fields, phonons or spin–orbit coupling", "program": "dft", "known_error": "In our tests on 54 crystals with direct gaps over 1.2 eV, it missed the refractive index measured below the gap by 3% on average, while Abbe numbers were about a quarter too high, and absorption near the edge was often only half the measured."}, "notes": ["If p, d or f levels of Au and Te form a band edge, spin–orbit coupling mixes them, which can brighten a weak or forbidden transition, though not one that parity forbids. r²SCAN+rVV10 misplaces the f levels of La, so the transitions from or to them are unreliable.", "The onsets share the error of HSE06's gap. In our tests on 150 semiconductors to which it gave 1 to 4 eV, HSE06 missed the measured gap by 0.3 eV on average, and was up to about 1 eV too narrow in ionic ones.", "Coordinates of k are in the reciprocal axes of the conventional cell.", "The remaining notes are on the crystal's structure and ground state.", "Without spin–orbit coupling, a narrow gap in r²SCAN+rVV10 of a compound of Sb, Te, Hg or Tl can be too wide as well as too narrow.", "With spin–orbit coupling a gap in r²SCAN+rVV10 is usually too narrow, so it needn't be nearer the real one than the gap without."], "caution": "Some of these results are doubtful; see the notes after them.", "structure": {"cell": {"a": 11.733, "b": 4.452, "c": 14.773}, "sites": [["Sr", "4c", 0.2255, 0.25, 0.0085], ["La", "4c", 0.4796, 0.25, 0.245], ["Au", "4c", 0.2572, 0.25, 0.7206], ["Te", "4c", 0.084, 0.25, 0.5965], ["Te", "4c", 0.2326, 0.25, 0.339], ["Te", "4c", 0.4504, 0.25, 0.6071]], "relaxed_in": "r²SCAN+rVV10", "starting_structure": "a calculated one from the Open Quantum Materials Database"}, "values": {"refractive_index_at_long_wavelengths": 2.97, "electronic_permittivity": 8.85, "refractive_index_at_589_nm": 3.56, "refractive_index_at_589_nm_by_polarisation": {"along a": 3.53, "along b": 3.59, "along c": 3.57}, "birefringence_at_long_wavelengths": 0.026, "birefringence_at_589_nm": 0.067, "abbe_number": null, "onset_of_direct_absorption_at_1_per_μm_eV": 1.76, "onset_above_band_gap_eV": 0.35, "onset_of_direct_absorption_at_10_per_μm_eV": 2.39, "direct_absorption_at_589_nm_per_μm": 4.2, "efficiency_of_an_ideal_solar_cell_0.5_μm_thick_by_direct_absorption_percent": 21.8}, "ground_state": {"method": "r²SCAN+rVV10", "program": "dft", "energy_above_hull_meV_per_atom": 44, "magnetic_order": "none"}, "notes_on_the_results": {"notes": ["Every transition is moved up by 0.26 eV, which makes the least direct gap 1.42 eV, as in HSE06. That is also its band gap, to within 0.02 eV.", "The transition across r²SCAN+rVV10's least direct gap, at a point near k = (0, 0, 0.17), is forbidden or nearly so: its Kane energy 2|p|²/m is under 0.01 eV. The first transition at that point whose mean Kane energy is 1 eV or more lies 0.64 eV higher.", "Direct absorption that is under 1 per μm, but can still matter in a thick piece, begins at the least direct gap of 1.42 eV.", "The polarisations' onsets lie close together: their spread, from where one reaches 1 per μm to where all do, is 0.07 eV.", "Up to 8 eV, the mean ε₂, smoothed by 0.1 eV, has a peak of 14 at 3.4 eV.", "Light of 589 nm lies above the direct gap, so the index there is the real part of a complex one, which we haven't tested and which can change fast with the wavelength. The mean index rises by 0.3926 from 656 to 486 nm, for an Abbe number of 6.5, which doesn't count, since the crystal absorbs at or near those wavelengths.", "Sunlight (AM1.5G) offers 32.5 mA/cm² above the band gap of 1.41 eV, of which a film 500 nm thick on a mirror, with no reflection at its front, absorbs 21.5. With only the radiative loss of a perfect absorber with that gap, a film's efficiency would be 21.8%.", "Spin–orbit coupling, which is left out, narrows the least direct gap by 0.21 eV, and may move the onsets by as much. The absorption at 589 nm could then be much stronger.", "The remaining notes are on the crystal's structure and ground state.", "The ground state's band edges weren't searched for again with spin–orbit coupling, so its gap with that may be too wide."]}, "run_times": {"this_property": ["HSE06 single point with band energies (24 atoms, 12 k-points, bands at 3 k-points): 41 s on 32 vCPUs (Intel Xeon).", "r²SCAN+rVV10 single point with independent-particle optics (24 atoms, 24 k-points, 377 bands, k·p interpolation between the k-points): 5.3 min on 4 vCPUs (AMD EPYC).", "r²SCAN+rVV10 single point with independent-particle optics (24 atoms, 24 k-points, 1 k-point for the optics, 107 empty bands): 43 s on 16 vCPUs (Intel Xeon).", "Together these used 54 vCPU-minutes."]}}